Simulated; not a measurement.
{"formula": "Sr2ZnSbP", "space_group": "P2_1/m", "property": "doping limits", "method": {"name": "r²SCAN+rVV10 supercells of the charged native defects, at one k-point, corrected for their size, and set against HSE06's band edges", "program": "VASP 6.6.1, with our DFT code for the band edges and the permittivity, and pydefect 0.10.1 for the correction", "known_error": "Where two crystals' limits differed by 0.75 eV or more, the one with the lower value had reached the higher measured carrier density in 26 of 26 p-type pairs, mostly against three oxides, and 36 of 47 n-type ones, and in wide gaps the limits can be too hopeful by 0.7 eV or more."}, "notes": ["The limits are from vacancies of Sr, Zn, Sb and P; interstitial Sr, Zn, Sb and P; the antisites P on Sr, P on Zn, Sb on Sr, Sb on Zn, Sr on P, Sr on Sb, Zn on P and Zn on Sb. Net charges are in brackets, with any spin. With its electrons paired, each is taken at its usual charges, or, if it has none, at growing charges of both signs, up to one that is too great for it, and beyond 4 only as far as its ions' full charges lead. Unpaired electrons are tried where one of those states has a level for them. A listed state needn't be the defect's stable one anywhere in the gap, and at a high charge may include carriers that the host traps beside it. The supercell has 50 atoms, and its images lie 11.1 Å apart. There, at one mean-value k-point, away from Γ, VASP relaxed 178 defect structures with PBEsol, and then, with r²SCAN+rVV10, each defect's best at each charge that it held. A relaxation stops, often at its first step in the second functional, once it is predicted to gain under 4 meV more in the first or 8 meV in the second, and that gain is counted. One that runs out of steps may have up to 50 meV left. The size correction (after Kumagai and Oba) uses a static permittivity of 12.8 to 18.1 by axis.", "A limit is the Fermi level at which the first of these native defects costs nothing, and says nothing of whether a dopant dissolves or is shallow.", "The remaining notes are on the crystal's structure and ground state.", "Without spin–orbit coupling, a narrow gap in r²SCAN+rVV10 of a compound of Sb, Te, Hg or Tl can be too wide as well as too narrow."], "caution": "Some of these results are doubtful; see the notes after them.", "values": {"host_band_gap_eV": 0.99, "p_type_limit_above_valence_band_eV": -0.17, "n_type_limit_below_conduction_band_eV": -0.23, "growth_for_these_limits": "the best for each doping"}, "structure": {"cell": {"a": 7.528, "b": 4.423, "c": 9.309, "beta": 106.76}, "sites": [["Sr", "2e", 0.1894, 0.25, 0.3951], ["Sr", "2e", 0.2263, 0.25, 0.9698], ["Zn", "2e", 0.5143, 0.25, 0.7379], ["Sb", "2e", 0.6901, 0.25, 0.3018], ["P", "2e", 0.8259, 0.25, 0.8234]], "relaxed_in": "r²SCAN+rVV10", "starting_structure": "a calculated one from the Alexandria database"}, "ground_state": {"method": "r²SCAN+rVV10", "program": "our DFT code", "energy_above_hull_meV_per_atom": 9, "magnetic_order": "none"}, "notes_on_the_results": {"notes": ["Aligned by the mean electrostatic potential, HSE06's valence-band top lies 0.22 eV below r²SCAN+rVV10's, and its conduction-band bottom 0.13 eV above r²SCAN+rVV10's, whose gap is 0.65 eV with the supercell's settings. These values leave out spin–orbit coupling, which narrows the ground state's gap by 0.03 eV. The chemical potentials are bounded by the crystal's competing phases, calculated in our DFT code with r²SCAN+rVV10 at 0 K. Any lower form of its own formula is ignored. These energies put the crystal 9 meV per atom above its competing phases of other formulas, which is within the functional's error, so it is taken as level with them, which narrows the chemical potentials' range or fixes them.", "p-type limit: −0.17 eV, counted from the valence-band top into the gap, and so inside the band. Only with the Fermi level there would interstitial Zn (2+) cost nothing. By HSE06's edges that is too near the edge to tell whether p-type doping is hindered. This is with chemical potentials, counted from the elements at 0 K, of −1.71 eV for Sr, −0.30 eV for Zn, −0.68 eV for Sb and −0.94 eV for P, in equilibrium with solid Sr₂ZnP₂ from Alexandria, solid Sr₂ZnSb₂ (structure by analogy), solid Sr₅Sb₄ (structure by analogy) and solid SrZn₂P₂ from the Materials Project. The limit depends on how stable solid Sr₂ZnP₂, solid Sr₂ZnSb₂ and solid Sr₅Sb₄ really are, for which only a predicted structure was used.", "In that growth, with the Fermi level at the valence-band top, the formation energies, in the order in which the donors would pin it, are 0.35 eV for interstitial Zn (2+), 1.98 eV for Zn on P (3+), 1.38 eV for the P vacancy (2+, spin 1/2), 2.20 eV for the P vacancy (3+), 2.61 eV for interstitial P (3+), 2.65 eV for the Sb vacancy (3+), 0.97 eV for the P vacancy (+), 3.04 eV for interstitial Sb (3+), 2.21 eV for interstitial Sr (2+), 3.44 eV for Zn on Sb (3+), 2.34 eV for the Sb vacancy (2+, spin 1/2), 3.58 eV for Sr on P (3+), 6.06 eV for Sr on Sb (5+), 2.43 eV for Zn on P (2+, spin 1/2), 4.87 eV for Sr on Sb (4+, spin 1/2), 2.53 eV for interstitial P (2+, spin 1/2), 1.30 eV for P on Zn (+), 4.01 eV for Sr on Sb (3+), 1.35 eV for Sb on Zn (+), 2.75 eV for interstitial Sb (2+, spin 1/2), 2.97 eV for Zn on Sb (2+, spin 1/2), 1.70 eV for Sb on Sr (+), 3.77 eV for Sr on P (2+, spin 1/2), 4.00 eV for Sr on Sb (2+, spin 1/2), 2.02 eV for interstitial Sb (+), 2.02 eV for interstitial P (+), 2.30 eV for the Sb vacancy (+), 2.35 eV for Zn on Sb (+, spin 1), 2.45 eV for Zn on P (+), 2.46 eV for P on Sr (+), 4.64 eV for Sr on Sb (+) and 4.78 eV for Sr on P (+). Where a defect costs more at a greater charge, by these energies it never takes that charge with the Fermi level in the gap. Interstitial Zn (2+) has 3 P at 2.45 Å, 1 Sb at 2.84 Å and 2 Sr at 2.97 Å.", "n-type limit: −0.23 eV, counted from the conduction-band bottom into the gap, and so inside the band. Only with the Fermi level there would the Zn vacancy (2−) cost nothing. By HSE06's edges that is too near the edge to tell whether n-type doping is hindered. This is with chemical potentials, counted from the elements at 0 K, of −1.53 eV for Sr, −0.12 eV for Zn, −0.96 eV for Sb and −1.21 eV for P, in equilibrium with solid Sr₂ZnP₂ from Alexandria, solid Sr₂ZnSb₂ (structure by analogy), solid SrZn₂P₂ from the Materials Project and solid Sr₄Zn₅₁ from the Materials Project. The limit depends on how stable solid Sr₂ZnP₂ really is, for which only a predicted structure was used.", "In that growth, with the Fermi level at the conduction-band bottom, the formation energies, in the order in which the acceptors would pin it, are 0.47 eV for the Zn vacancy (2−), 1.42 eV for the Sr vacancy (2−), 2.36 eV for Zn on Sb (3−), 2.49 eV for interstitial Sb (3−), 1.70 eV for Zn on Sb (2−, spin 1/2), 1.03 eV for the Zn vacancy (−, spin 1/2), 3.19 eV for P on Sr (3−), 3.50 eV for Sb on Sr (3−), 1.24 eV for interstitial P (−), 3.21 eV for P on Sr (2−, spin 1/2), 1.78 eV for Zn on Sb (−), 1.86 eV for interstitial Sb (−), 2.36 eV for Sb on Sr (−), 2.53 eV for Zn on P (−), 2.96 eV for P on Sr (−) and 4.86 eV for Sr on Sb (−). Where a defect costs more at a greater charge, by these energies it never takes that charge with the Fermi level in the gap. Around the Zn vacancy (2−), its nearest P (at first 2.25 Å away) moves by under 0.05 Å on average, and its 2 nearest Sb (at first 2.66 Å away) move about 0.1 Å outwards.", "P on Sr (3+), P on Sr (2+), P on Zn (3+), P on Zn (2+), Sb on Sr (3+), Sb on Sr (2+), Sb on Zn (3+), Sb on Zn (2+), Sr on P (5+), Sr on P (4+), Zn on P (5+), Zn on P (4+), Zn on Sb (5+) and Zn on Sb (4+) are left out, since each doesn't hold that charge here, and takes electrons from the valence band or from distant atoms. The P vacancy (3−), the P vacancy (−), the P vacancy (2−), the Sb vacancy (3−), the Sb vacancy (−), the Sb vacancy (2−), interstitial P (3−), interstitial P (2−), interstitial Sb (2−), P on Sr (5−), P on Sr (4−), Sb on Sr (5−), Sb on Sr (2−), Sb on Sr (4−), Sr on P (−), Sr on Sb (3−), Sr on Sb (2−), Zn on P (3−) and Zn on P (2−) are left out, since each doesn't hold that charge here, and gives electrons to the conduction band or to distant atoms. Whether a defect holds a charge was tested only in PBEsol or r²SCAN, so a state that is left out might be held with the Fermi level between r²SCAN's band edge and HSE06's. Both limits lie beyond r²SCAN's own band edges, so such a state could pin the Fermi level sooner. A hole or an electron in a wide orbital that is made of a band's own states is taken to move with that band's edge from r²SCAN to HSE06. The formation energies above include that change, which is 0.22 eV for interstitial P (2+, spin 1/2), 0.25 eV for Sr on P (+), 0.25 eV for Sr on Sb (+), 0.43 eV for Sr on Sb (5+), 0.22 eV for Sr on Sb (4+, spin 1/2), 0.43 eV for Zn on Sb (3+), 0.43 eV for Zn on Sb (2+, spin 1/2), 0.25 eV for interstitial Sb (3−), 0.51 eV for Sb on Sr (3−), 0.51 eV for Sr on Sb (−) and 0.25 eV for Zn on Sb (3−)."]}, "run_times": {"this_property": ["Our DFT code, r²SCAN single point, 2 runs (10 atoms): 16 s (36 k-points) and 20 s (140 k-points) on 4 vCPUs (AMD EPYC).", "Our DFT code, r²SCAN single point with band energies (10 atoms, 72 k-points, bands at 134 k-points): 14 s on 16 vCPUs (AMD EPYC).", "Our DFT code, r²SCAN single point with band energies, 2 runs (10 atoms, 72 k-points): 12 s (bands at 16 k-points) and 14 s (bands at 15 k-points) on 4 vCPUs (AMD EPYC).", "Our DFT code, HSE06 single point with band energies (10 atoms, 48 k-points, bands at 1 k-point): 1.7 min on 16 vCPUs (Intel Xeon).", "Our DFT code, r²SCAN single point with band energies (10 atoms, 72 k-points, bands at 4 k-points): 16 s on 4 vCPUs (Intel Xeon).", "Our DFT code, r²SCAN DFPT Γ-point phonons, permittivity and Born charges with their ground state (10 atoms, 72 k-points, 216-point k-mesh for the density and further k-points of its own for the field's response): 2.6 min on 16 vCPUs (Intel Xeon).", "pydefect, finite-size charge corrections, 228 runs: 1 to 3 s each on 4 vCPUs, summing to 6.7 min.", "Its runs, timed or not, include those on the perfect crystal, and any on an element, but not those behind its hull of competing phases."]}}